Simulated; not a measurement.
{"formula": "Fe2Ir", "space_group": "Cmcm", "property": "magnetic moments under pressure", "method": {"name": "r²SCAN, from cells of slightly less and more volume with the shape and atoms relaxed, at 0 K", "program": "dft", "known_error": "In our tests of r²SCAN on three strongly magnetic metals, the net moment's fall with pressure was within 12% of the measured one in two of them, but three times too small in YFe₂, and in 29 crystals whose d ln m/d ln V was 1 or more, another meta-GGA found no magnetic order in half, and typically differed by a factor of two in the rest."}, "notes": ["The values leave out spin–orbit coupling.", "The remaining notes are on the crystal's structure and ground state.", "r²SCAN puts the magnetic metals Cr, Fe and Co too low in energy beside many of their compounds, so one that has been made can seem unstable, most of all where that element is among its competing phases.", "The magnetic orders were compared without spin–orbit coupling, which is strong on Ir, and can change which is lowest.", "r²SCAN can give a metal moments that are too large, or that the real one lacks, and can choose the wrong order."], "caution": "The crystal's structure or ground state is in some doubt; see the notes after the results.", "values": {"log_moment_slope_with_log_volume": 0.41, "hydrostatic_bulk_modulus_GPa": 223}, "structure": {"cell": {"a": 2.935, "b": 12.647, "c": 4.215}, "sites": [["Fe", "4c", 0, 0.0874, 0.25], ["Fe", "4c", 0, 0.7486, 0.25], ["Ir", "4c", 0, 0.4161, 0.25]], "relaxed_in": "r²SCAN", "starting_structure": "a calculated one from the Alexandria database"}, "ground_state": {"method": "r²SCAN", "program": "dft", "energy_above_hull_meV_per_atom": 20, "magnetic_order": "ferromagnetic"}, "notes_on_the_results": {"notes": ["With 2% less and more volume (steps of 0.02 in ln V), and the shape and atoms relaxed, in the same magnetic order, the pressure changes by +4.67 and −4.26 GPa, which is a bulk modulus of 223 GPa. Each 1% of volume changes a by 0.28%, b by 0.39% and c by 0.33%.", "The integral of the spin density's size, which is 2.51 μB per atom, changes by −0.84% when squeezed and by +0.80% when stretched, so d ln m/d ln V is 0.41. The net moment changes by −0.045 and +0.042 μB per formula unit.", "The remaining notes are on the crystal's structure and ground state.", "The crystal's relaxation moved far from the starting structure."]}, "run_times": {"this_property": ["r²SCAN relaxation in a fixed cell, 6 runs (6 atoms, 1,120 k-points, spin-polarised): from 9 s (1 step) to 31 s (2 steps) on 16 vCPUs, summing to 1.8 min."]}}